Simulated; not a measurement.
{"formula": "C9H4FeN2O4", "space_group": "P2_1/c", "property": "electric field gradients and quadrupole couplings", "method": {"name": "r²SCAN+rVV10", "program": "dft", "known_error": "In our tests on 74 crystals, none a known magnet or with a U, 83 quadrupole couplings lay typically 10% from the measured ones, but small ones can be far off, and in four salts with nearly degenerate d orbitals Fe's Mössbauer splittings were mostly 1.6 to 3 times too large."}, "notes": ["The gradients are for atoms at rest. Vzz is the tensor's principal value of largest size. A coupling is the size of eQVzz/h, for the isotope's tabulated quadrupole moment Q (Stone, IAEA, INDC(NDS)-0833, 2021). A site's number counts its element's sites in the structure's order.", "The gradients are those of the magnetic state, whose order, uneven filling of the orbitals or slight distortion can give a site a gradient or an asymmetry that the structure's symmetry forbids. Where it makes a site's atoms differ, the largest is given. An NQR line leaves out the hyperfine field of that order, which would split it.", "Our tests had no ²H, and no ¹⁴N in a molecule. Where water or a CH₃, NH₃ or NH₄ group turns, a measured coupling is an average, and can be far smaller.", "The remaining notes are on the crystal's structure and ground state.", "Without a U, the gap in r²SCAN+rVV10 of a compound with moments on an open d shell can be several times too narrow.", "r²SCAN+rVV10 can choose the wrong magnetic order, or give one to a crystal that really has none."], "caution": "Some of these results are doubtful; see the notes after them.", "values": {"sites": {"Fe": {"Vzz_1e21_V_per_m2": 19.8, "asymmetry": 0.3}, "C1": {"Vzz_1e21_V_per_m2": -3.13, "asymmetry": 0.64}, "C2": {"Vzz_1e21_V_per_m2": 4.01, "asymmetry": 0.59}, "C3": {"Vzz_1e21_V_per_m2": 3.7, "asymmetry": 0.4}, "C4": {"Vzz_1e21_V_per_m2": 1.97, "asymmetry": 0.44}, "C5": {"Vzz_1e21_V_per_m2": -2.3, "asymmetry": 0.3}, "C6": {"Vzz_1e21_V_per_m2": 1.76, "asymmetry": 0.51}, "C7": {"Vzz_1e21_V_per_m2": -2.63, "asymmetry": 0.1}, "C8": {"Vzz_1e21_V_per_m2": 2.24, "asymmetry": 0.22}, "C9": {"Vzz_1e21_V_per_m2": 3.14, "asymmetry": 0.23}, "O1": {"Vzz_1e21_V_per_m2": -12.7, "asymmetry": 0.81, "isotope": "17O", "quadrupole_coupling_size_MHz": 7.85, "highest_NQR_line_MHz": 2.14}, "O2": {"Vzz_1e21_V_per_m2": -13.4, "asymmetry": 0.54, "isotope": "17O", "quadrupole_coupling_size_MHz": 8.32, "highest_NQR_line_MHz": 2.37}, "O3": {"Vzz_1e21_V_per_m2": -14.7, "asymmetry": 0.07, "isotope": "17O", "quadrupole_coupling_size_MHz": 9.12, "highest_NQR_line_MHz": 2.73}, "O4": {"Vzz_1e21_V_per_m2": -11.5, "asymmetry": 0.72, "isotope": "17O", "quadrupole_coupling_size_MHz": 7.1, "highest_NQR_line_MHz": 1.97}, "N1": {"Vzz_1e21_V_per_m2": -4.65, "asymmetry": 0.81, "Vzz_axis": "at 50° to its shortest bond (to C)", "isotope": "14N", "quadrupole_coupling_size_MHz": 2.3, "highest_NQR_line_MHz": 2.19}, "N2": {"Vzz_1e21_V_per_m2": -4.5, "asymmetry": 0.57, "Vzz_axis": "at 88° to the line to its nearest atom, an H", "isotope": "14N", "quadrupole_coupling_size_MHz": 2.22, "highest_NQR_line_MHz": 1.98}, "H1": {"Vzz_1e21_V_per_m2": 2.74, "asymmetry": 0.05, "isotope": "2H", "quadrupole_coupling_size_MHz": 0.189, "highest_NQR_line_MHz": 0.144}, "H2": {"Vzz_1e21_V_per_m2": 2.79, "asymmetry": 0.16, "isotope": "2H", "quadrupole_coupling_size_MHz": 0.193, "highest_NQR_line_MHz": 0.152}, "H3": {"Vzz_1e21_V_per_m2": 2.85, "asymmetry": 0.07, "isotope": "2H", "quadrupole_coupling_size_MHz": 0.197, "highest_NQR_line_MHz": 0.151}, "H4": {"Vzz_1e21_V_per_m2": 2.85, "asymmetry": 0.03, "isotope": "2H", "quadrupole_coupling_size_MHz": 0.197, "highest_NQR_line_MHz": 0.149}}}, "structure": {"cell": {"a": 9.969, "b": 5.958, "c": 15.382, "beta": 121.98}, "sites": [["Fe", "4e", 0.0743, 0.2196, 0.3287], ["C", "4e", 0.1359, 0.5979, 0.4716], ["C", "4e", 0.1861, 0.0605, 0.7029], ["C", "4e", 0.2514, 0.6292, 0.8068], ["C", "4e", 0.3486, 0.0054, 0.79], ["C", "4e", 0.354, 0.0898, 0.0413], ["C", "4e", 0.378, 0.6984, 0.3444], ["C", "4e", 0.3839, 0.61, 0.5979], ["C", "4e", 0.4684, 0.1605, 0.8169], ["C", "4e", 0.4732, 0.2472, 0.0711], ["O", "4e", 0.0729, 0.0651, 0.7228], ["O", "4e", 0.1414, 0.6308, 0.713], ["O", "4e", 0.1618, 0.1034, 0.6175], ["O", "4e", 0.261, 0.0138, 0.3706], ["N", "4e", 0.1965, 0.0915, 0.9618], ["N", "4e", 0.2429, 0.7237, 0.5507], ["H", "4e", 0.0145, 0.6501, 0.4228], ["H", "4e", 0.2194, 0.6257, 0.0726], ["H", "4e", 0.4458, 0.1848, 0.2741], ["H", "4e", 0.45, 0.0951, 0.5309]], "relaxed_in": "r²SCAN+rVV10", "starting_structure": "a measured one from the Crystallography Open Database"}, "ground_state": {"method": "r²SCAN+rVV10", "program": "dft", "energy_above_hull_meV_per_atom": 190, "magnetic_order": "antiferromagnetic"}, "notes_on_the_results": {"notes": ["By Löwdin's projections, N1's p orbital along the axis of Vzz holds 1.52 electrons, and the two across it 1.24 each on average; N2's p orbital along the axis of Vzz holds 1.49 electrons, and the two across it 1.25 each on average. These counts move charge from anions to cations, so they compare only between sites with like neighbours, and to about 0.03 electron. In our tests such counts followed large changes of a gradient, but not always those of about 10%.", "Where the asymmetry is near 1, Vzz's sign and axis say little."]}, "run_times": {"this_property": ["r²SCAN+rVV10 single point with electric field gradients (80 atoms, 60 k-points, spin-polarised): 6.7 min on 16 vCPUs (Intel Xeon).", "r²SCAN+rVV10 single point (80 atoms, 60 k-points, spin-polarised): 6.2 min on 16 vCPUs (AMD EPYC).", "Together these used 3.4 vCPU-hours."]}}